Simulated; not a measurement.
{"formula": "ScHfCoCu", "space_group": "F-43m", "property": "orbital make-up of the electronic states", "method": {"name": "r²SCAN, with Löwdin's projections of the states", "program": "our DFT code", "known_error": "In our tests on 61 crystals, our DFT code and VASP agreed within 0.05 eV on a centre and 1 point on a share nine times in ten, but another choice of orbitals often changes a share by 10 to 60% of itself, and typically moves a centre by 0.1 eV, or by 0.3 for an early metal's d and 0.7 for a metal's p."}, "notes": ["Our DFT code projects the states on free atoms' orbitals, made orthogonal by Löwdin's method, and our own script averages over energy, so counts and shares are approximate.", "A shell's centre is the mean energy of the middle 80% of its filled states, over all its element's atoms, and its marks are the means around their 10% and 90% points. Its count includes its share of the bonds, so a formally empty shell has one too.", "Energies are from the Fermi level, and states are counted down to −12 eV, or −17 for Sc 3d and Hf 5d. A shell may have gaps between its marks, so its centre is a mean and needn't be a level. Weight in a distant band can pull a mark far out, and the centre too.", "Densities of states are of both spins, and are converged to about 5%, except beside narrow peaks and in dips. Those at the Fermi level are averaged over about 0.1 eV, so beside a steep edge they take in its tail.", "The rest of the states lies in shells that aren't named, such as most elements' outer s, or in no orbital, as between the atoms. Most metals' empty p shells aren't projected on, so their neighbours' counts and shares take in part of that weight.", "The d shell of Sc is wide enough to take in part of the neighbours' states, so its weight in the filled states and at the Fermi level can be too high.", "These states are calculated without spin–orbit coupling, which would split Hf 5d.", "The remaining notes are on the crystal's structure and ground state.", "r²SCAN puts the magnetic metals Cr, Fe and Co too low in energy beside many of their compounds, so one that has been made can seem unstable, most of all where that element is among its competing phases.", "r²SCAN can give a metal moments that are too large, or that the real one lacks, and can choose the wrong order."], "structure": {"cell": {"a": 6.378}, "sites": [["Sc", "4a", 0, 0, 0], ["Hf", "4b", 0.5, 0.5, 0.5], ["Co", "4c", 0.25, 0.25, 0.25], ["Cu", "4d", 0.75, 0.75, 0.75]], "relaxed_in": "r²SCAN", "starting_structure": "a calculated one from the Alexandria database"}, "values": {"filled_shells": {"Sc 3d": {"electrons_per_atom": 1.9, "centre_eV": -2.05, "lower_mark_eV": -4.2, "upper_mark_eV": -0.3}, "Hf 5d": {"electrons_per_atom": 3.2, "centre_eV": -2.21, "lower_mark_eV": -4.3, "upper_mark_eV": -0.4}, "Co 3d": {"electrons_per_atom": 7.8, "centre_eV": -2.12, "lower_mark_eV": -3.4, "upper_mark_eV": -1.1}, "Cu 3d": {"electrons_per_atom": 9.6, "centre_eV": -3.53, "lower_mark_eV": -4.0, "upper_mark_eV": -2.5}}, "states_at_the_fermi_level_per_eV_per_atom": 0.52, "mean_states_per_eV_per_atom_in_ranges_from_the_fermi_level": {"−1.5 to 0 eV": 0.78, "−0.3 to 0 eV": 0.6, "0 to 0.3 eV": 0.52, "0 to 1.5 eV": 0.71}, "shares_at_the_fermi_level_percent": {"Hf 5d": 34, "Sc 3d": 25, "Co 3d": 11, "Cu 3d": 7, "the rest": 23}, "states_at_the_fermi_level_per_eV_per_atom_of_its_element": {"Sc 3d": 0.52, "Hf 5d": 0.71, "Co 3d": 0.23, "Cu 3d": 0.14}}, "ground_state": {"method": "r²SCAN", "program": "our DFT code", "energy_above_hull_meV_per_atom": 90, "magnetic_order": "ferromagnetic"}, "notes_on_the_results": {"notes": ["Within 1.5 eV of the Fermi level the density of states, per eV and atom and averaged over about 0.1 eV, is highest (1.68) at the lower end of that range. Within 1.5 eV of the Fermi level it is lowest (0.48) at −0.95 eV."]}, "run_times": {"this_property": ["Our DFT code, r²SCAN single point with density of states (4 atoms, 10×10×10 k-mesh, 18×18×18 k-mesh for the density of states, spin-polarised): 70 s on 4 vCPUs (AMD EPYC)."]}}